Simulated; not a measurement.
{"formula": "C6H6N2O2", "space_group": "P2_1/c", "property": "effective masses", "method": {"name": "r²SCAN+rVV10 without spin–orbit coupling or phonons, as the bare bands' conductivity masses, averaged over each edge's carriers at 300 K", "program": "The DFT code and BoltzTraP2 26.3.1"}, "notes": ["A carrier's mass is the harmonic mean over directions.", "The distance to the next band is the least at one k-point, among the states within 0.1 eV of the edge.", "Coordinates of k are in the reciprocal axes of the conventional cell."], "caution": "Some of these results are doubtful; see the notes after them.", "structure": {"cell": {"a": 5.124, "b": 5.291, "c": 10.949, "beta": 106}, "sites": [["C", "4e", 0.0074, 0.0198, 0.1327], ["C", "4e", 0.1902, 0.1327, 0.9475], ["C", "4e", 0.1919, 0.1526, 0.0856], ["H", "4e", 0.0108, 0.0377, 0.2317], ["H", "4e", 0.3988, 0.1811, 0.7508], ["H", "4e", 0.4964, 0.0941, 0.6124], ["O", "4e", 0.3692, 0.2476, 0.4133], ["N", "4e", 0.38, 0.1976, 0.6555]], "relaxed_in": "r²SCAN+rVV10", "starting_structure": "a measured one from the Crystallography Open Database"}, "values": {"electron_mass_mₑ": 1.5, "electron_masses_by_direction_mₑ": {"normal to the bc plane": 0.61, "along c": 3.6, "along b": 11}, "electron_density_of_states_mass_mₑ": 2.5, "effective_density_of_conduction_states_at_300_K_per_cm3": 9.8e+19, "conduction_bottom_at": "zone-boundary point k = (0.5, 0, 0)", "distance_to_the_next_conduction_band_eV": 0.06, "hole_mass_mₑ": 4.7, "hole_masses_by_direction_mₑ": {"at 11° from a": 3.4, "along b": 5.0, "at 11° from the normal to the ab plane": 6.8}, "hole_density_of_states_mass_mₑ": 13, "effective_density_of_valence_states_at_300_K_per_cm3": 1.2e+21, "valence_top_at": "near k = (0.38, 0.38, −0.33)", "distance_to_the_next_valence_band_eV": 0.0}, "ground_state": {"method": "r²SCAN+rVV10", "program": "dft", "energy_above_hull_meV_per_atom": 198, "magnetic_order": "none"}, "notes_on_the_results": {"notes": ["The remaining notes are on the crystal's structure and ground state.", "Another structure of this formula, a measured one (COD 2006588) in space group P2_1/c too, made of separate C₆H₆O₂N₂ molecules whose atoms are bonded differently, lies 41 meV per atom below the crystal.", "In our tests on crystals of molecules, so narrow a gap in r²SCAN+rVV10 was typically 25 to 40% narrower than HSE06's, which may itself be too narrow."], "on_the_method": {"known_error": "We have no test on crystals of molecules or on bands as narrow as its holes', whose masses depend strongly on the functional, and whose real carriers often hop as small polarons."}}, "run_times": {"this_property": ["r²SCAN+rVV10 single point with band energies, 7 runs (32 atoms, 36 k-points): from 7 s (bands at 1 k-point) to 16 s (bands at 320 k-points) on 16 vCPUs (AMD EPYC), summing to 77 s.", "BoltzTraP2, band interpolation and Boltzmann transport (32 atoms, 4 bands, 646 irreducible k-points): 29 s on 4 vCPUs (AMD EPYC).", "Together these used 22 vCPU-minutes."]}}